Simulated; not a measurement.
{"formula": "Zr0.938Ni0.062O2", "space_group": "P2_1/c", "property": "random alloy", "of": {"alloy": "Zr1-xNixO2", "x": 0.062}, "method": {"name": "r²SCAN on a special quasirandom cell of 48 atoms, at 0 K and without the entropy of mixing; the gap is HSE06's without spin–orbit coupling, from that cell's highest filled level to its lowest empty one", "program": "The DFT code, and icet 4.0 for the arrangement", "known_error": "In our tests on eight compounds of Cr, Fe, Co or Ni without moments, HSE06's gap was always wider than the measured one, by 0.5 to 2.3 eV, about as much as it lay above plain r²SCAN's."}, "notes": ["The gap is that of one small arrangement, whose outermost levels may lie on a few atoms, so it can differ in a larger cell.", "In our tests two codes' mixing energies differed by up to 1.3 meV per atom, which here would be 0.07 eV in the interaction parameter.", "The cell holds a single Ni atom, so it shows an isolated impurity and no clusters.", "The distances are means over each shared site's 7 nearest atoms.", "The formation energy is relative to ω-Zr (lower in r²SCAN than its usual form), ferromagnetic fcc Ni and O₂ molecules."], "caution": "Some of these results are doubtful; see the notes after them.", "structure": {"cell": {"a": 5.137, "b": 5.167, "c": 5.338, "beta": 98.78}, "sites": [[{"Zr": 0.938, "Ni": 0.062}, "4e", 0.2259, 0.0394, 0.2927], ["O", "4e", 0.0519, 0.7455, 0.5303], ["O", "4e", 0.4336, 0.1782, 0.6448]], "relaxed_in": "r²SCAN", "starting_structure": "one between the relaxed ZrO2 and NiO2, both begun in the structure of ZrO2, which is a measured one from the Crystallography Open Database"}, "values": {"band_gap_eV": 2.46, "mixing_energy_meV_per_atom": 31.8, "interaction_parameter_eV_per_shared_site": 1.63, "formation_energy_eV_per_atom": -3.525, "net_spin_moment_μB_per_atom": 0.0, "density_g_per_cm3": 5.75, "volume_Å3_per_atom": 11.67, "volume_above_vegards_law_percent": 0.7, "mean_nearest_neighbour_distances_Å": {"Zr–O": 2.16, "Ni–O": 2.09}}, "ground_state": {"method": "r²SCAN", "program": "dft", "energy_above_hull_meV_per_atom": 39}, "notes_on_the_results": {"notes": ["NiO2 relaxes far from this structure, into space group Pbcn, and the mixing energy and Vegard's law are taken from that form.", "Among measured and predicted phases the hull is of ZrO2 (P2_1/c), Ni2O3 (R-3c) and solid O2 (C2/m), and lies 7 meV per atom below those end members.", "Neither end member was found to have moments, and the cell was started with parallel spins on Ni. Another cell, which was started without spin, gave a mixing energy of 31.8 meV per atom, at x = 0.0625. No other start was tried, so a lower state may exist.", "The cell ended with next to no moment.", "The structure is the supercell's average, in ZrO2's symmetry, and the atoms lie up to 0.33 Å from its sites. A learned potential took the relaxation's first steps, and DFT finished it."]}, "run_times": {"this_property": ["r²SCAN single point, 2 runs (12 atoms): 11 s (72 k-points, spin-polarised) and 20 s (280 k-points) on 4 vCPUs (Intel Xeon).", "r²SCAN relaxation (12 atoms, 72 k-points, 5 steps): 11 s on 4 vCPUs (Intel Xeon).", "r²SCAN single point with band energies (12 atoms, 72 k-points, bands at 148 k-points): 6 s on 16 vCPUs (Intel Xeon).", "r²SCAN single point with band energies, 2 runs (12 atoms, 72 k-points): 5 s (bands at 31 k-points) and 10 s (bands at 10 k-points) on 4 vCPUs (Intel Xeon).", "The learned potential PET-OMat, first guess at the structure, which DFT may not use (12 atoms): 15 s on 4 vCPUs (AMD EPYC).", "r²SCAN single point, 9 runs (12 atoms): from 8 s (180 k-points, light settings) to 32 s (120 k-points, spin-polarised) on 4 vCPUs (Intel Xeon), summing to 2.6 min.", "r²SCAN single point, 5 runs: from 5 s (12 atoms, 180 k-points, spin-polarised, light settings) to 4.8 min (48 atoms, 180 k-points) on 16 vCPUs, summing to 8.3 min.", "r²SCAN relaxation, 10 runs: from 7 s (12 atoms, 150 k-points, 2 steps) to 6.3 min (48 atoms, 80 k-points, spin-polarised, 7 steps) on 16 vCPUs, summing to 14 min.", "r²SCAN single point with band energies, 6 runs: from 11 s (12 atoms, 420 k-points, bands at 969 k-points) to 99 s (48 atoms, 3×3×3 k-mesh, bands at 96 k-points) on 16 vCPUs, summing to 3.4 min.", "r²SCAN single point with band energies (12 atoms, 420 k-points, bands at 20 k-points): 27 s on 4 vCPUs (Intel Xeon).", "The learned potential PET-OMat, relaxations of the shaken end members, with the choice of their supercell (48 atoms): 20 s on 4 vCPUs (Intel Xeon).", "icet and the learned potential PET-OMat, search for a special quasirandom structure, and its relaxation to start DFT from (48 atoms): 26 s on 4 vCPUs (Intel Xeon).", "HSE06 single point with band energies (48 atoms, 3×3×3 k-mesh, bands at 3 k-points): 3.0 min on 32 vCPUs (Intel Xeon).", "Together these used 8.9 vCPU-hours.", "Its runs, timed or not, include those on its pure end members."]}}